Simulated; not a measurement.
{"material": "PtBi₂ on 4H-SiC(0001)", "family": "contacts to silicon carbide", "design": {"semiconductor": "4H-SiC", "face": "(0001)", "contact": "PtBi2"}, "name": "PtBi₂ on 4H-SiC(0001)", "semiconductor": "4H-SiC", "semiconductor_face": "(0001)", "contact": "PtBi2", "contact_structure": "relaxed from COD 9012345", "contact_space_group": "Pa-3", "spin": "none, so any magnetic order is left out", "terminating_element": null, "segregated_element": null, "method": "Periodic cells of alternating semiconductor and contact, each with two interfaces and its own orientation of the contact, which takes the strain. The learned potential PET-MAD chose each cell's endings and arrangement. Our DFT code then relaxed all but the semiconductor's middle in r²SCAN (PAW, 480 eV). A barrier joins r²SCAN's Fermi level to the bulk's HSE06 band edges through the electrostatic potential in that middle, with spin–orbit coupling in the valence edge. It is the named face's, and the interface energy is the mean of that face's and the opposite one's. The interface energy is against the bulk semiconductor and the strained contact, whose strain energy is the learned potential's, at the chemical potentials given, which are in the middle of any range that is left free, and against the pure element for any added atoms. That with no reservoir has each cell at the potentials that favour it least, of those that the two crystals allow. A relaxation has settled once its forces are under 0.12 eV/Å and the next step promises under 0.03 eV, or once they are under 0.35 eV/Å and two steps have gained under 0.03 eV.", "check_against_measurements": {"summary": "This method failed its comparison with measurements on such contacts. Against 8 published barriers of cleanly laid or reacted contacts on bare 6H-SiC, it was 0.39 eV off (root mean square), and 0.18 eV too high on average. Seven more, on oxygen-covered 3C-SiC, were 0.71 eV too low. Over all 15, the difference between two contacts was 0.51 eV off, which is worse than the 0.41 eV of predicting none, and had the right sign in only 12 of 23 pairs that differ by 0.2 eV or more. Most compounds, and interface energies, are unchecked. The calculated gaps are 0.11 to 0.14 eV under the measured ones in Hara's thesis (Kyoto University). So these values are this method's, and aren't known to be a real contact's.", "properties": {}}, "notes": ["with one cell, the barrier is that of the arrangement found, and another search could give a different one", "on this polar face the barrier is rough, as the potential's slope in the semiconductor's middle is followed in a straight line to the face", "every interface is clean and at 0 K; the search lets the outer 3 to 4 Å of each crystal mix, which for a reactive metal can take up most or all of the contact, as that may be only 11 Å thick", "the search is short and can miss the lowest arrangement, and the barriers have no image lowering or band bending", "the k-mesh is shifted to leave out the zone's centre, so states at a band's very edge aren't sampled; a negative barrier means that the Fermi level lies in the band, and its size is rough", "VASP supplied the band edges' small steps from the k-mesh to the true extrema, and the spin–orbit shift", "the search could add or remove outer atoms, so the element that meets the contact needn't be the one that usually ends this face"], "electron_barrier_eV": 1.53, "hole_barrier_eV": 1.61, "hse06_band_gap_eV": 3.14, "interface_energy_J_per_m2": 1.41, "interface_energy_with_no_reservoir_J_per_m2": 2.06, "values_are": "means over the cells", "cells_without_a_result": 0, "barrier_standard_error_eV": 0.27, "barrier_standard_error_is": "from the 0.27 eV by which such a contact's cells usually scatter", "chemical_potentials_against_the_elements_eV": {"Si": -0.36, "C": -0.36, "Pt": -0.4, "Bi": -0.2}, "cells": [{"contact_face": "(111)", "contact_strains_percent": [-3.6, -3.6], "area_angstrom2": 73.7, "formula": "C72Bi24Pt19Si81", "electron_barrier_eV": 1.53, "hole_barrier_eV": 1.61, "interface_energy_J_per_m2": 1.41, "rough_electron_barrier_at_the_opposite_face_eV": 1.24, "k_mesh": [4, 4, 1], "largest_force_eV_per_angstrom": 0.042, "relaxation_settled": true, "thickest_mixed_layer_angstrom": 0.0, "contact_atoms": 43, "contact_atoms_over_3.6_angstrom_from_the_semiconductors": 26, "structure_from_the_learned_potential": {"lattice_angstrom": [[9.227, 0.0, 0.0], [-4.614, 7.991, 0.0], [-4.682, 0.773, 36.332]], "species": ["Bi", "Bi", "Bi", "Bi", "Bi", "Bi", "Bi", "Pt", "Pt", "Pt", "Pt", "Pt", "Pt", "Si", "Si", "Si", "Si", "Si", "Si", "Si", "Si", "Si", "C", "C", "C", "C", "C", "C", "C", "C", "C", "Si", "Si", "Si", "Si", "Si", "Si", "Si", "Si", "Si", "C", "C", "C", "C", "C", "C", "C", "C", "C", "Si", "Si", "Si", "Si", "Si", "Si", "Si", "Si", "Si", "C", "C", "C", "C", "C", "C", "C", "C", "C", "Si", "Si", "Si", "Si", "Si", "Si", "Si", "Si", "Si", "C", "C", "C", "C", "C", "C", "C", "C", "C", "Si", "Si", "Si", "Si", "Si", "Si", "Si", "Si", "Si", "C", "C", "C", "C", "C", "C", "C", "C", "C", "Si", "Si", "Si", "Si", "Si", "Si", "Si", "Si", "Si", "C", "C", "C", "C", "C", "C", "C", "C", "C", "Si", "Si", "Si", "Si", "Si", "Si", "Si", "Si", "Si", "C", "C", "C", "C", "C", "C", "C", "C", "C", "Si", "Si", "Si", "Si", "Si", "Si", "Si", "Si", "Si", "C", "C", "C", "C", "C", "C", "C", "C", "C", "Si", "Si", "Si", "Si", "Si", "Si", "Si", "Si", "Si", "Pt", "Pt", "Pt", "Pt", "Pt", "Bi", "Bi", "Bi", "Bi", "Bi", "Bi", "Bi", "Bi", "Pt", "Pt", "Pt", "Pt", "Bi", "Bi", "Bi", "Bi", "Bi", "Bi", "Bi", "Bi", "Pt", "Pt", "Pt", "Pt", "Bi"], "cartesian_positions_angstrom": [[3.532, 0.387, -14.063], [-0.967, 4.611, -14.122], [4.798, 6.6, -13.944], [5.419, 3.583, -13.443], [1.383, 6.46, -13.178], [7.99, 1.498, -12.951], [2.027, 2.907, -12.702], [-4.376, 7.763, -11.183], [-0.222, 3.541, -11.174], [3.161, 5.256, -11.147], [4.301, 2.674, -11.076], [-1.44, 7.875, -11.117], [6.009, 0.402, -11.057], [3.015, 7.202, -9.864], [1.251, 4.83, -9.816], [0.432, 1.728, -9.81], [-2.908, 6.629, -9.769], [-1.841, 4.32, -9.687], [0.133, 6.924, -9.694], [4.839, 4.504, -9.708], [6.174, 2.208, -9.668], [2.78, 1.698, -9.665], [3.073, 7.124, -7.955], [1.519, 4.45, -7.94], [0.014, 1.757, -7.931], [-3.047, 7.048, -7.9], [6.134, 1.824, -7.832], [-1.541, 4.429, -7.826], [0.008, 7.12, -7.834], [4.608, 4.44, -7.851], [3.07, 1.745, -7.829], [7.689, 0.906, -7.287], [3.052, 3.551, -7.276], [4.609, 6.225, -7.264], [0.007, 3.535, -7.271], [1.549, 6.221, -7.252], [1.532, 0.845, -7.244], [4.618, 0.896, -7.224], [-1.518, 6.202, -7.208], [6.146, 3.573, -7.166], [1.55, 6.216, -5.36], [4.616, 0.891, -5.339], [3.067, 3.552, -5.372], [4.607, 6.223, -5.366], [7.69, 0.89, -5.379], [6.146, 3.561, -5.306], [-1.53, 6.214, -5.332], [1.532, 0.87, -5.354], [0.006, 3.544, -5.368], [3.078, 7.11, -4.726], [6.154, 1.775, -4.716], [4.6, 4.446, -4.719], [-3.077, 7.096, -4.717], [-0.0, 1.77, -4.728], [-1.53, 4.437, -4.712], [0.008, 7.105, -4.717], [3.071, 1.774, -4.727], [1.539, 4.438, -4.727], [3.076, 7.103, -2.836], [6.152, 1.776, -2.836], [4.614, 4.44, -2.836], [-3.076, 7.103, -2.836], [0.0, 1.776, -2.836], [-1.538, 4.44, -2.836], [0.0, 7.103, -2.836], [3.076, 1.776, -2.836], [1.538, 4.44, -2.836], [0.0, 0.0, -2.205], [7.69, 2.664, -2.205], [6.152, 5.327, -2.205], [-1.538, 7.991, -2.205], [1.538, 2.664, -2.205], [0.0, 5.327, -2.205], [1.538, 7.991, -2.205], [4.614, 2.664, -2.205], [3.076, 5.327, -2.205], [0.0, 0.0, -0.312], [7.69, 2.664, -0.312], [6.152, 5.327, -0.312], [-1.538, 7.991, -0.312], [1.538, 2.664, -0.312], [0.0, 5.327, -0.312], [1.538, 7.991, -0.312], [4.614, 2.664, -0.312], [3.076, 5.327, -0.312], [3.076, 7.103, 0.312], [6.152, 1.776, 0.312], [4.614, 4.44, 0.312], [-3.076, 7.103, 0.312], [0.0, 1.776, 0.312], [-1.538, 4.44, 0.312], [0.0, 7.103, 0.312], [3.076, 1.776, 0.312], [1.538, 4.44, 0.312], [3.076, 7.103, 2.199], [6.152, 1.776, 2.199], [4.614, 4.44, 2.199], [-3.076, 7.103, 2.199], [0.0, 1.776, 2.199], [-1.538, 4.44, 2.199], [0.0, 7.103, 2.199], [3.076, 1.776, 2.199], [1.538, 4.44, 2.199], [1.538, 6.215, 2.83], [4.614, 0.888, 2.83], [3.076, 3.552, 2.83], [4.614, 6.215, 2.83], [7.69, 0.888, 2.83], [6.152, 3.552, 2.83], [-1.538, 6.215, 2.83], [1.538, 0.888, 2.83], [0.0, 3.552, 2.83], [1.54, 6.218, 4.715], [4.617, 0.893, 4.728], [3.081, 3.552, 4.727], [4.615, 6.213, 4.731], [7.686, 0.892, 4.731], [6.146, 3.55, 4.729], [-1.536, 6.21, 4.724], [1.539, 0.89, 4.73], [-0.004, 3.556, 4.723], [3.074, 7.105, 5.344], [6.151, 1.781, 5.367], [4.616, 4.438, 5.365], [-3.07, 7.1, 5.345], [-0.003, 1.783, 5.346], [-1.548, 4.433, 5.353], [0.003, 7.106, 5.333], [3.08, 1.778, 5.355], [1.541, 4.442, 5.329], [1.54, 4.447, 7.207], [0.011, 7.102, 7.214], [-0.001, 1.788, 7.239], [-3.063, 7.101, 7.236], [3.074, 7.106, 7.237], [3.082, 1.777, 7.256], [-1.561, 4.425, 7.247], [4.619, 4.438, 7.271], [6.148, 1.786, 7.276], [-0.015, 5.316, 7.803], [-4.6, 7.998, 7.825], [1.539, 2.685, 7.846], [-1.516, 7.979, 7.855], [3.073, 5.322, 7.86], [6.144, 0.008, 7.867], [-3.078, 5.341, 7.912], [7.695, 2.656, 7.922], [4.608, 2.667, 7.926], [-0.044, 5.297, 9.65], [-4.591, 8.002, 9.698], [1.542, 2.721, 9.731], [-1.475, 7.962, 9.745], [3.065, 5.331, 9.766], [6.145, 0.007, 9.78], [-3.085, 5.374, 9.844], [-1.51, 2.634, 9.87], [4.585, 2.667, 9.866], [3.098, 7.125, 10.241], [1.482, 4.521, 10.386], [3.001, 1.731, 10.395], [0.052, 7.004, 10.392], [0.109, 1.736, 10.428], [-3.051, 7.216, 10.455], [-1.543, 4.446, 10.461], [6.14, 1.774, 10.515], [4.605, 4.469, 10.506], [1.615, 0.976, 12.304], [0.624, 5.751, 12.431], [-1.748, 4.408, 12.755], [6.021, 2.1, 12.821], [4.782, 4.659, 12.833], [3.086, 6.905, 12.892], [2.312, 3.575, 13.283], [4.153, 0.137, 13.496], [-0.63, 1.854, 13.938], [-3.26, 6.702, 14.671], [-0.046, 4.813, 15.109], [5.097, 3.172, 15.335], [2.322, 7.206, 15.99], [2.399, 4.516, 16.494], [4.655, 0.628, 16.442], [-2.34, 4.773, 16.619], [-0.016, 0.534, 16.446], [2.277, 1.86, 16.948], [4.596, 4.778, 18.169], [-1.153, 6.734, 18.072], [-1.127, 2.644, 17.948], [4.621, 7.601, 19.153], [1.262, 5.24, 19.048], [5.686, 1.253, 19.062], [2.326, 1.966, 20.04], [-2.153, 7.328, 20.63], [-0.034, 3.178, 20.517], [2.292, 7.301, 20.61], [4.562, 3.362, 20.556], [-2.282, 4.628, 20.763]]}, "structure_relaxed_in_r2scan": {"lattice_angstrom": [[9.227, 0.0, 0.0], [-4.614, 7.991, 0.0], [-4.467, 0.88, 36.385]], "species": ["Bi", "Bi", "Bi", "Bi", "Bi", "Bi", "Bi", "Pt", "Pt", "Pt", "Pt", "Pt", "Pt", "Si", "Si", "Si", "Si", "Si", "Si", "Si", "Si", "Si", "C", "C", "C", "C", "C", "C", "C", "C", "C", "Si", "Si", "Si", "Si", "Si", "Si", "Si", "Si", "Si", "C", "C", "C", "C", "C", "C", "C", "C", "C", "Si", "Si", "Si", "Si", "Si", "Si", "Si", "Si", "Si", "C", "C", "C", "C", "C", "C", "C", "C", "C", "Si", "Si", "Si", "Si", "Si", "Si", "Si", "Si", "Si", "C", "C", "C", "C", "C", "C", "C", "C", "C", "Si", "Si", "Si", "Si", "Si", "Si", "Si", "Si", "Si", "C", "C", "C", "C", "C", "C", "C", "C", "C", "Si", "Si", "Si", "Si", "Si", "Si", "Si", "Si", "Si", "C", "C", "C", "C", "C", "C", "C", "C", "C", "Si", "Si", "Si", "Si", "Si", "Si", "Si", "Si", "Si", "C", "C", "C", "C", "C", "C", "C", "C", "C", "Si", "Si", "Si", "Si", "Si", "Si", "Si", "Si", "Si", "C", "C", "C", "C", "C", "C", "C", "C", "C", "Si", "Si", "Si", "Si", "Si", "Si", "Si", "Si", "Si", "Pt", "Pt", "Pt", "Pt", "Pt", "Bi", "Bi", "Bi", "Bi", "Bi", "Bi", "Bi", "Bi", "Pt", "Pt", "Pt", "Pt", "Bi", "Bi", "Bi", "Bi", "Bi", "Bi", "Bi", "Bi", "Pt", "Pt", "Pt", "Pt", "Bi"], "cartesian_positions_angstrom": [[3.377, 0.404, -14.087], [-1.094, 4.569, -13.983], [4.652, 6.483, -13.89], [5.3, 3.487, -13.518], [1.349, 6.433, -13.124], [7.972, 1.422, -12.915], [1.966, 2.855, -12.678], [-4.308, 7.77, -11.185], [-0.25, 3.534, -11.133], [3.152, 5.256, -11.113], [4.254, 2.689, -11.112], [-1.404, 7.856, -11.111], [5.986, 0.437, -11.055], [3.03, 7.244, -9.902], [1.259, 4.817, -9.81], [0.439, 1.726, -9.803], [-2.878, 6.609, -9.765], [-1.836, 4.351, -9.66], [0.163, 6.929, -9.684], [4.83, 4.482, -9.699], [6.139, 2.257, -9.692], [2.79, 1.682, -9.671], [3.083, 7.136, -7.966], [1.526, 4.456, -7.931], [0.026, 1.76, -7.922], [-3.034, 7.045, -7.894], [6.144, 1.84, -7.85], [-1.535, 4.433, -7.8], [0.014, 7.122, -7.829], [4.615, 4.445, -7.84], [3.079, 1.746, -7.837], [7.696, 0.913, -7.299], [3.058, 3.553, -7.282], [4.613, 6.232, -7.27], [0.018, 3.538, -7.266], [1.562, 6.227, -7.253], [1.542, 0.846, -7.246], [4.628, 0.904, -7.239], [-1.508, 6.208, -7.198], [6.152, 3.575, -7.156], [1.555, 6.219, -5.357], [4.623, 0.894, -5.344], [3.071, 3.552, -5.371], [4.611, 6.225, -5.365], [7.691, 0.895, -5.38], [6.149, 3.563, -5.299], [-1.525, 6.217, -5.322], [1.537, 0.87, -5.352], [0.01, 3.546, -5.361], [3.082, 7.114, -4.729], [6.156, 1.777, -4.718], [4.602, 4.448, -4.722], [-3.074, 7.097, -4.718], [0.003, 1.772, -4.732], [-1.525, 4.44, -4.712], [0.013, 7.109, -4.72], [3.076, 1.775, -4.732], [1.543, 4.439, -4.73], [3.076, 7.103, -2.836], [6.152, 1.776, -2.836], [4.614, 4.44, -2.836], [-3.076, 7.103, -2.836], [0.0, 1.776, -2.836], [-1.538, 4.44, -2.836], [0.0, 7.103, -2.836], [3.076, 1.776, -2.836], [1.538, 4.44, -2.836], [0.0, 0.0, -2.205], [7.69, 2.664, -2.205], [6.152, 5.327, -2.205], [-1.538, 7.991, -2.205], [1.538, 2.664, -2.205], [0.0, 5.327, -2.205], [1.538, 7.991, -2.205], [4.614, 2.664, -2.205], [3.076, 5.327, -2.205], [0.0, 0.0, -0.312], [7.69, 2.664, -0.312], [6.152, 5.327, -0.312], [-1.538, 7.991, -0.312], [1.538, 2.664, -0.312], [0.0, 5.327, -0.312], [1.538, 7.991, -0.312], [4.614, 2.664, -0.312], [3.076, 5.327, -0.312], [3.076, 7.103, 0.312], [6.152, 1.776, 0.312], [4.614, 4.44, 0.312], [-3.076, 7.103, 0.312], [0.0, 1.776, 0.312], [-1.538, 4.44, 0.312], [0.0, 7.103, 0.312], [3.076, 1.776, 0.312], [1.538, 4.44, 0.312], [3.076, 7.103, 2.199], [6.152, 1.776, 2.199], [4.614, 4.44, 2.199], [-3.076, 7.103, 2.199], [0.0, 1.776, 2.199], [-1.538, 4.44, 2.199], [0.0, 7.103, 2.199], [3.076, 1.776, 2.199], [1.538, 4.44, 2.199], [1.538, 6.215, 2.83], [4.614, 0.888, 2.83], [3.076, 3.552, 2.83], [4.614, 6.215, 2.83], [7.69, 0.888, 2.83], [6.152, 3.552, 2.83], [-1.538, 6.215, 2.83], [1.538, 0.888, 2.83], [0.0, 3.552, 2.83], [1.538, 6.212, 4.71], [4.615, 0.887, 4.726], [3.08, 3.549, 4.724], [4.614, 6.21, 4.727], [7.684, 0.888, 4.726], [6.146, 3.546, 4.725], [-1.538, 6.207, 4.723], [1.537, 0.886, 4.727], [-0.005, 3.551, 4.72], [3.07, 7.099, 5.34], [6.148, 1.778, 5.366], [4.616, 4.435, 5.364], [-3.072, 7.096, 5.346], [-0.007, 1.777, 5.345], [-1.55, 4.428, 5.354], [0.003, 7.098, 5.334], [3.079, 1.774, 5.353], [1.538, 4.438, 5.33], [1.535, 4.438, 7.203], [0.008, 7.09, 7.211], [-0.009, 1.775, 7.229], [-3.068, 7.094, 7.231], [3.066, 7.096, 7.224], [3.078, 1.768, 7.245], [-1.561, 4.418, 7.247], [4.618, 4.434, 7.266], [6.143, 1.779, 7.272], [-0.016, 5.306, 7.815], [-4.612, 7.984, 7.821], [1.531, 2.67, 7.835], [-1.52, 7.971, 7.853], [3.068, 5.316, 7.858], [6.141, -0.0, 7.866], [-3.077, 5.336, 7.916], [7.692, 2.647, 7.924], [4.599, 2.66, 7.924], [-0.048, 5.275, 9.677], [-4.609, 7.979, 9.69], [1.532, 2.694, 9.709], [-1.48, 7.953, 9.743], [3.064, 5.322, 9.751], [6.141, 0.002, 9.772], [-3.078, 5.361, 9.846], [-1.521, 2.624, 9.877], [4.576, 2.662, 9.858], [3.085, 7.111, 10.259], [1.501, 4.475, 10.361], [2.996, 1.723, 10.395], [0.042, 7.011, 10.371], [0.094, 1.715, 10.407], [-3.063, 7.197, 10.445], [-1.551, 4.429, 10.478], [6.124, 1.763, 10.509], [4.601, 4.468, 10.489], [1.575, 0.884, 12.278], [0.516, 5.758, 12.429], [-1.764, 4.335, 12.794], [5.914, 2.062, 12.82], [4.745, 4.636, 12.816], [3.018, 6.835, 12.885], [2.257, 3.533, 13.095], [4.091, 0.086, 13.493], [-0.69, 1.807, 13.875], [-3.317, 6.706, 14.688], [0.062, 4.764, 15.099], [5.08, 3.25, 15.311], [2.359, 7.282, 16.045], [2.433, 4.635, 16.688], [4.714, 0.737, 16.516], [-2.276, 4.826, 16.561], [0.013, 0.606, 16.495], [2.312, 1.945, 16.917], [4.717, 4.788, 18.243], [-1.135, 6.787, 18.066], [-1.116, 2.707, 17.995], [4.655, 7.621, 19.194], [1.284, 5.36, 19.136], [5.721, 1.311, 19.134], [2.395, 2.028, 20.023], [-2.085, 7.4, 20.658], [0.018, 3.244, 20.492], [2.359, 7.385, 20.73], [4.594, 3.422, 20.666], [-2.234, 4.698, 20.859]]}}], "notes_on_the_results": {"notes": ["the search could add or remove atoms at the chemical potentials given, as if from a reservoir, and the interface energy includes what that gained; had the two crystals been their only source, with pure elements left over, the same cells would give 2.06 J/m², or less if those elements reacted in turn"]}, "run_times": ["structure search with the learned potential PET-MAD (196 atoms): 1,052 s on 16 vCPUs (AMD EPYC).", "r²SCAN relaxation in our DFT code (196 atoms): 236 s on 16 vCPUs (Intel Xeon).", "r²SCAN single point in our DFT code (196 atoms): 1,164 s on 16 vCPUs (Intel Xeon)."]}